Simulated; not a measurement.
{"formula": "Bi2S6O21", "space_group": "P-1", "property": "point defect", "of": {"defect": "interstitial Cu"}, "method": {"name": "HSE06 supercell at one k-point, with the atoms held where r²SCAN+rVV10 left them after a search in PBEsol, and corrected for its size", "program": "VASP 6.6.1, with our DFT code for the band gap and the permittivities, and pydefect 0.10.1 for the correction"}, "notes": ["Charges from +3 to −3 were calculated, in a supercell of 116 atoms whose images lie 11.7 Å apart. There, at one mean-value k-point, away from Γ, VASP relaxed 17 defect structures with PBEsol, and then, with r²SCAN+rVV10, the best at each charge that the defect held. A relaxation stops, often at its first step in the second functional, once it is predicted to gain under 4 meV more in the first or 8 meV in the second, and that gain is counted. One that runs out of steps may have up to 50 meV left. The size correction (after Kumagai and Oba) uses a static permittivity of 10.0 to 16.1 by axis.", "A charge more negative than −1 would be unusual for this defect, and isn't counted. Its last electrons may be trapped on the host's atoms beside it.", "Each charge's spin was chosen at a k-point that splits degenerate levels, and in PBEsol unless another came close there, so a higher one may be the true one. Only its likeliest places were calculated, so a lower one may have been missed. Only the nearest neighbours are listed, so longer bonds may be left out.", "In such a compound of Bi, HSE06's gap may be too wide as well as too narrow, and the levels' depths err with it.", "The remaining notes are on the crystal's structure and ground state.", "A crystal with this formula and space group has been made, but this one began from another, predicted structure, and needn't have the same arrangement of atoms.", "Without spin–orbit coupling, a wide gap in r²SCAN+rVV10 of an oxide of Bi is typically within about 10% of the measured edge of absorption.", "With spin–orbit coupling a gap in r²SCAN+rVV10 is usually too narrow, so it needn't be nearer the real one than the gap without."], "caution": "Some of these results are doubtful; see the notes after them.", "structure": {"cell": {"a": 6.54, "b": 10.185, "c": 11.474, "alpha": 91.13, "beta": 97.35, "gamma": 94.39}, "sites": [["Bi", "2i", 0.0906, 0.0944, 0.2668], ["Bi", "2i", 0.3416, 0.4136, 0.7239], ["S", "2i", 0.0838, 0.8098, 0.4493], ["S", "2i", 0.1296, 0.446, 0.2349], ["S", "2i", 0.1658, 0.1698, 0.9296], ["S", "2i", 0.2218, 0.6736, 0.9089], ["S", "2i", 0.4247, 0.0672, 0.7746], ["S", "2i", 0.4673, 0.702, 0.5419], ["O", "2i", 0.0169, 0.5118, 0.6894], ["O", "2i", -0.0118, 0.0975, 0.8615], ["O", "2i", 0.0052, 0.4216, 0.1068], ["O", "2i", 0.029, 0.7978, 0.5672], ["O", "2i", 0.0706, 0.2474, 0.6423], ["O", "2i", 0.166, 0.9414, 0.4234], ["O", "2i", 0.1878, 0.7776, 0.8245], ["O", "2i", 0.1698, 0.165, 0.0545], ["O", "2i", 0.2127, 0.3225, 0.2698], ["O", "2i", 0.2107, 0.302, 0.8885], ["O", "2i", 0.2477, 0.7121, 0.0296], ["O", "2i", 0.2681, 0.7153, 0.4406], ["O", "2i", 0.2396, 0.0076, 0.7032], ["O", "2i", 0.2905, 0.5474, 0.2191], ["O", "2i", 0.3686, 0.5831, 0.8756], ["O", "2i", 0.381, 0.6272, 0.6325], ["O", "2i", 0.4115, 0.0191, 0.2044], ["O", "2i", 0.364, 0.0869, 0.9072], ["O", "2i", 0.4058, 0.3741, 0.5253], ["O", "2i", 0.4472, 0.1668, 0.4233], ["O", "2i", 0.5107, 0.803, 0.2637]], "relaxed_in": "r²SCAN+rVV10", "starting_structure": "a calculated one from the Alexandria database"}, "values": {"host_band_gap_eV": 6.02, "stable_charges": [2, 1, -1], "further_charges_may_be_stable": true, "transition_levels": [{"charges": "+2/+1", "above_valence_band_eV": 2.58, "below_conduction_band_eV": 3.44}, {"charges": "+1/-1", "above_valence_band_eV": 3.68, "below_conduction_band_eV": 2.34}]}, "ground_state": {"method": "r²SCAN+rVV10", "program": "our DFT code", "energy_above_hull_meV_per_atom": 0, "magnetic_order": "none"}, "notes_on_the_results": {"notes": ["VASP then ran HSE06 on seven of the defect's structures and on the perfect cell, with the atoms held. Those are the states that were stable in r²SCAN or might become so, with any other spin that lay lowest in PBEsol but that neither of the two could hold, and the hybrid hasn't tested any other charge. The valence-band top is the perfect cell's highest level, moved by r²SCAN's step from its k-point to the true top, and the gap of 6.0 eV is HSE06's by our DFT code. These values leave out spin–orbit coupling, which narrows the ground state's gap by 1.12 eV.", "The study in r²SCAN has these doubts. At a charge of −3, but for the move of the conduction-band bottom to HSE06's, electrons are bound hardly more deeply than in the perfect crystal, if at all, and may lie on the host. So that charge isn't counted. Whether a charge more negative than −1 is stable isn't known, since that turns on an energy that this method can't give. The hybrid ran only on its structures, so a level beside a charge of −3 isn't settled here either.", "As the Fermi level rises through the gap, the defect's charge seems to go from +2 to +1, then −1, then −3. (+2/+1) lies 2.58 eV above the valence-band top and 3.44 eV below the conduction-band bottom. (+1/−1) lies 3.68 eV above the valence-band top and 2.34 eV below the conduction-band bottom. It takes more than one electron at once (negative U), and there the charge 0 lies 0.79 eV higher. (−1/−3) isn't settled, and came out 4.14 eV above the valence-band top and 1.88 eV below the conduction-band bottom. It takes more than one electron at once (negative U), and there the charge −2 lies 0.63 eV higher.", "Counting from the valence-band top, the study from r²SCAN+rVV10's energies, in the same gap, has (+3/+2) at 0.08 eV; (+2/+1) at 2.53 eV; (+1/−1) at 3.49 eV; (−1/−3) at 3.95 eV. Not all of that study's levels are settled.", "At a charge of +1, it has 4 O at 2.01 to 2.11 Å. At a charge of +2, with one unpaired electron and 80% of the atoms' spin on one Cu, it has 5 O at 1.96 to 2.30 Å. At a charge of −1, it has 2 O at 1.83 to 1.87 Å, and one S atom has moved 1.1 Å off its site. At a charge of −3, it has 2 O at 1.87 Å, and 2 S atoms have moved 1.1 to 1.2 Å off their sites.", "At a charge of −3, HSE06 leaves a force of 0.8 eV/Å, net of any in the perfect cell, on an atom, so that state might gain up to some tenths of an eV by relaxing.", "At a charge of +3 at least one starting structure didn't settle, or rearranged the whole cell, and is left out. Where Cu has a partly filled d or f shell, its levels are less sure, since its structures and spins come from semilocal functionals, and a hybrid too can misplace such a shell.", "The remaining notes are on the crystal's structure and ground state.", "The crystal's relaxation moved far from the starting structure.", "The crystal's strongest bonds, judged by their lengths, formed layers before its relaxation, and now form a three-dimensional network.", "The ground state's band edges weren't searched for again with spin–orbit coupling, so its gap with that may be too wide."], "on_the_method": {"known_error": "This sort of defect wasn't checked systematically, but donors' levels deeper than 0.1 eV were 0.3 eV from measured ones on average, and anion vacancies' 0.5 eV."}}, "run_times": {"this_property": ["Our DFT code, r²SCAN single point, 2 runs (58 atoms): 14 s (16 k-points) and 39 s (60 k-points) on 16 vCPUs (AMD EPYC).", "Our DFT code, r²SCAN single point with band energies, 2 runs (58 atoms, 16 k-points): 20 s (bands at 14 k-points) and 51 s (bands at 63 k-points) on 16 vCPUs (AMD EPYC).", "Our DFT code, HSE06 single point with band energies (58 atoms, 8 k-points, bands at 1 k-point): 5.6 min on 32 vCPUs (AMD EPYC).", "Our DFT code, r²SCAN single point with band energies (58 atoms, 32 k-points, bands at 4 k-points): 27 s on 16 vCPUs (AMD EPYC).", "Our DFT code, r²SCAN DFPT Γ-point phonons, permittivity and Born charges with their ground state (58 atoms, 16 k-points, further k-points of its own for the field's response): 5.2 min on 16 vCPUs (AMD EPYC).", "pydefect, finite-size charge corrections, 26 runs: 2 to 8 s each on 4 vCPUs (AMD EPYC), summing to 1.9 min.", "Its runs, timed or not, include those on the perfect crystal, and the semilocal search for the defect's structures."]}}